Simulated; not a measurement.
{"formula": "K3GdF6", "space_group": "P2_1/c", "property": "relaxed structure and formation energy", "method": {"name": "r²SCAN", "program": "dft", "known_error": "On oxides and halides in our tests, it missed measured formation enthalpies by 0.07 eV per atom and volumes by 1% on average. Its competing phases and elements may have used one too. Put on one zero, their energies agreed within 0.13 meV per atom in nine of ten, but about one magnetic run in fifty ended in another state."}, "notes": ["A learned potential took the relaxation's first steps, and DFT finished it. No distortion of lower symmetry was looked for, except any that an order of spins or orbitals brings, so the crystal may be unstable against one.", "The hull is built from a list of measured and predicted phases of these elements, in the same method. Most of those were relaxed by a learned potential and then loosely by DFT, which in a few left the potential's cell as it was.", "A label such as K1 counts that element's sites, in the structure's order.", "The formation energy is relative to bcc K, ferromagnetic hcp Gd and F₂ molecules.", "Our list of phases has no other structure of this formula, so none was compared.", "The gap of a halide in r²SCAN is typically 25 to 35% too narrow, by our tests.", "r²SCAN can choose the wrong magnetic order, or give one to a crystal that really has none."], "caution": "Some of these results are doubtful; see the notes after them.", "values": {"formation_energy_eV_per_atom": -3.528, "energy_above_hull_meV_per_atom": 33, "cohesive_energy_eV_per_atom": 4.71, "band_gap_eV": 6.32, "gap_is_direct": false, "least_direct_gap_eV": 6.45, "density_g_per_cm3": 3.42, "volume_Å3_per_atom": 18.87, "magnetic_order": "ferromagnetic", "kind_of_order_is_decided_in_this_method": false, "net_moment_μB_per_formula_unit": 7.0, "dimensions_of_bonding": 3, "is_polar": false, "nearest_neighbours_Å": {"Gd–F": 2.21, "K–F": 2.56}, "neighbours": {"K1": "6 F (2 at 2.56, 2 at 2.64 and 2 at 2.65 Å) [KF₆ octahedron, angles 82 to 98°]", "K2": "7 F at 2.64 to 3.13 Å [1 more F at 3.51 Å]", "Gd": "6 F (2 at 2.21, 2 at 2.22 and 2 at 2.23 Å) [GdF₆ octahedron]", "F1": "1 Gd at 2.21 Å and 4 K (2 at 2.56 to 2.65 and 2 at 3.01 to 3.13 Å)", "F2": "1 Gd at 2.23 Å and 3 K (2 at 2.65 and 1 at 2.83 Å)", "F3": "1 Gd at 2.22 Å and 3 K (2 at 2.64 and 1 at 2.67 Å)"}, "shortest_distances_of_other_pairs_Å": {"K–K": 3.66, "K–Gd": 3.75}, "lowest_mixture_of_other_formulas": [{"formula": "K2GdF5", "space_group": "Pnma", "share_of_atoms": 0.8, "formation_energy_eV_per_atom": -3.719, "structure_is_from": "the Materials Project"}, {"formula": "KF", "space_group": "Fm-3m", "share_of_atoms": 0.2, "formation_energy_eV_per_atom": -2.929, "structure_is_from": "the Materials Project"}], "energy_above_that_mixture_meV_per_atom": 33}, "structure": {"cell": {"a": 6.335, "b": 6.612, "c": 10.871, "beta": 124.03}, "sites": [["K", "2a", 0, 0, 0], ["K", "4e", 0.2208, 0.0566, 0.7422], ["Gd", "2d", 0.5, 0, 0.5], ["F", "4e", 0.1645, 0.1798, 0.4474], ["F", "4e", 0.2467, 0.7296, 0.4203], ["F", "4e", 0.3984, 0.0671, 0.2728]], "relaxed_in": "r²SCAN", "before_relaxation": {"source": "a calculated one from the Materials Project", "space_group": "P2_1/c", "cell": {"a": 6.321, "b": 6.611, "c": 10.834, "beta": 124}, "sites": [["K", "2a", 0, 0, 0], ["K", "4e", 0.2217, 0.0571, 0.7424], ["Gd", "2d", 0.5, 0, 0.5], ["F", "4e", 0.1635, 0.1791, 0.448], ["F", "4e", 0.2471, 0.7288, 0.4207], ["F", "4e", 0.3966, 0.0674, 0.2717]]}}, "notes_on_the_results": {"notes": ["The lowest orders that were compared lie within 1 meV per magnetic atom of each other, so in this method the crystal would order only below about 10 K, if at all, unless other pairs of spins couple more strongly.", "The relaxed crystal is itself among the listed phases, one from the Materials Project, and the Materials Project or the COD lists a sample in its space group.", "The magnetic order is undecided, since the lowest states are too close to rank with confidence.", "The band gap runs from the top of the valence bands at Γ in the majority spin to the bottom of the conduction bands at the zone-boundary point k = (0.5, 0, 0) in the other. The least direct gap within one spin lies at Γ. Here k is in the reciprocal axes of the conventional cell."]}, "run_times": {"relaxation_and_ground_state": ["r²SCAN single point, 3 runs (20 atoms, spin-polarised): from 21 s (24 k-points, light settings) to 55 s (24 k-points) on 4 vCPUs, summing to 97 s.", "r²SCAN single point, 12 runs (spin-polarised): from 8 s (20 atoms, 36 k-points, light settings) to 38 s (40 atoms, 48 k-points) on 16 vCPUs (AMD EPYC), summing to 3.6 min.", "r²SCAN relaxation (20 atoms, 24 k-points, spin-polarised, 5 steps): 16 s on 16 vCPUs (Intel Xeon).", "r²SCAN single point with band energies, 2 runs (20 atoms, 96 k-points, spin-polarised): 21 s (bands at 86 k-points) and 28 s (bands at 34 k-points) on 16 vCPUs.", "Together these used 82 vCPU-minutes."]}}